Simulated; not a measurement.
{"formula": "Ag2B2SeS3", "space_group": "C2", "property": "vacancy", "of": {"defect": "B vacancy", "charge": 0}, "method": {"name": "r²SCAN supercell, relaxed in a fixed cell", "program": "dft", "known_error": "In 25 pure metals the vacancy's energy was 0.3 eV from the measured one on average and up to 1.1 eV off, and five vacancies other than O's in compounds with a gap were 0.2 to 1.1 eV too low; no alloy or metallic compound was checked, and of magnetic compounds only two oxides, whose O vacancies were 0.3 and 0.9 eV too high."}, "notes": ["It is in a supercell of 64 atoms that repeats every 10.9 Å.", "In the compound the chemical potential of B is at most its element's, and wherever it is lower, the vacancy costs less by as much.", "Only the neutral defect was calculated, though in a crystal with a gap a charged one may cost less.", "The remaining notes are on the crystal's structure and ground state.", "r²SCAN puts Cu's and Ag's filled d levels too high, so such a compound's gap is typically 0.6 to 1.1 eV too narrow, and can close."], "structure": {"cell": {"a": 10.075, "b": 5.472, "c": 5.699, "beta": 121.21}, "sites": [["Ag", "4c", 0.1391, 0, 0.8991], ["B", "4c", 0.1289, 0.463, 0.3893], ["Se", "2a", 0, 0.6348, 0], ["S", "2b", 0, 0.296, 0.5], ["S", "4c", 0.2593, 0.2235, 0.3529]], "relaxed_in": "r²SCAN", "starting_structure": "a guess, made by putting other elements into a known structure and scaling its cell"}, "values": {"formation_energy_with_its_atom_put_in_its_element_eV": 2.24, "the_same_with_no_atom_moved_eV": 3.14, "element_as": "α-rhombohedral B (space group R-3m)", "change_of_net_moment_muB": null}, "ground_state": {"method": "r²SCAN", "program": "dft", "energy_above_hull_meV_per_atom": 83, "magnetic_order": "none"}, "notes_on_the_results": {"notes": ["Relaxing moves the nearest atoms: 3 S by 0.08 Å outwards on average; 1 Se by 0.44 Å inwards. The distances that shorten by 0.4 Å or more, to under 3.6 Å, are 1 S–Se from 3.23 to 2.25 Å, 1 Ag–B from 3.48 to 2.51 Å, 1 Ag–S from 3.65 to 3.09 Å, 1 Ag–S from 3.78 to 3.31 Å, 1 Ag–B from 3.82 to 3.39 Å, 1 B–Se from 3.98 to 3.29 Å and 1 more, which may include new bonds. One further B atom moves by 0.7 Å.", "It has no moment in this cell, where both spins share an odd number of electrons equally, though a lone vacancy would have at least one unpaired. The crystal's gap in r²SCAN is 2.17 eV, and the vacancy leaves 2.0 empty states in it, about 1.7 eV above the valence band, and 1.0 empty states about 0.2 eV above the valence band. Its filled levels lie up to about 0.1 eV above the valence band.", "A learned potential (PET-OMat) gave DFT its first guess, and found no other low minimum by pushing the atoms around this vacancy. Eight further starting structures for DFT had a new bond between two of the vacancy's anions, or one anion moved into the empty site. One of the first kind gave the lowest form. Also relaxed: the same site from a starting structure with bonded anions, 0.06 eV higher (its largest move is S's 0.92 Å and its shortest new contact is S–S at 2.08 Å); the same site from its first guess, 0.16 eV higher (its largest move is Ag's 0.44 Å and its shortest new contact is Ag–Se at 2.97 Å); the same site from a starting structure with bonded anions, 0.29 eV higher (its largest move is S's 1.08 Å and its shortest new contact is S–Se at 2.24 Å); the same site from a starting structure with an anion in the empty site, 0.64 eV higher; the same site from a starting structure with an anion in the empty site, 0.67 eV higher."]}, "run_times": {"this_property": ["The learned potential PET-OMat, relaxations of a supercell with a vacancy (63 atoms, 1 defect position): 40 s on 16 vCPUs (AMD EPYC).", "r²SCAN relaxation in a fixed cell, 16 runs (6 k-points): from 28 s (63 atoms, 8 steps) to 2.2 min (63 atoms, 12 steps) on 16 vCPUs, summing to 20 min.", "r²SCAN single point, 28 runs (63 atoms): from 22 s (6 k-points, spin-polarised) to 2.1 min (16 k-points, spin-polarised) on 16 vCPUs, summing to 27 min.", "r²SCAN single point, 2 runs (8 atoms): 8 s (48 k-points) and 12 s (128 k-points) on 4 vCPUs (Intel Xeon).", "Together these used 13 vCPU-hours.", "Its runs, timed or not, include those on the perfect crystal, but not any shared ones behind its element's energy."]}}